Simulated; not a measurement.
{"formula": "K6H4S", "space_group": "Cmcm", "property": "orbital make-up of the electronic states", "method": {"name": "r²SCAN+rVV10, with Löwdin's projections of the states", "program": "our DFT code", "known_error": "In our tests on 61 crystals, our DFT code and VASP agreed within 0.05 eV on a centre and 1 point on a share nine times in ten, but another choice of orbitals often changes a share by 10 to 60% of itself, and typically moves a centre by 0.1 eV, or by 0.3 for an early metal's d and 0.7 for a metal's p."}, "notes": ["Our DFT code projects the states on free atoms' orbitals, made orthogonal by Löwdin's method, and our own script averages over energy, so counts and shares are approximate.", "A shell's centre is the mean energy of the middle 80% of its filled states, over all its element's atoms, and its marks are the means around their 10% and 90% points. Its count includes its share of the bonds, so a formally empty shell has one too.", "Energies are from the valence-band top, and states are counted down to −12 eV, or −17 for K 3p and S 3p. A shell may have gaps between its marks, so its centre is a mean and needn't be a level. Weight in a distant band can pull a mark far out, and the centre too.", "The shares of the highest filled and the lowest empty state are means over any states that are degenerate with them. Those within 0.3 eV can differ, since a flatter band nearby can outweigh that state.", "The remaining notes are on the crystal's structure and ground state.", "The gap in r²SCAN+rVV10 is typically 20 to 30% too narrow, by our tests."], "caution": "Some of these results are doubtful; see the notes after them.", "structure": {"cell": {"a": 4.215, "b": 13.028, "c": 19.986}, "sites": [["K", "4a", 0, 0, 0], ["K", "4c", 0, 0.1702, 0.25], ["K", "8f", 0, 0.2698, 0.5877], ["K", "8f", 0, 0.4483, 0.1606], ["H", "8f", 0, 0.0917, 0.1242], ["H", "8f", 0, 0.3618, 0.0391], ["S", "4c", 0, 0.8364, 0.25]], "relaxed_in": "r²SCAN+rVV10", "starting_structure": "a calculated one from the Alexandria database"}, "values": {"filled_shells": {"K 3p": {"electrons_per_atom": 6.0, "centre_eV": -13.76, "lower_mark_eV": -14.0, "upper_mark_eV": -13.5}, "H 1s": {"electrons_per_atom": 1.6, "centre_eV": -1.32, "lower_mark_eV": -1.9, "upper_mark_eV": -0.9}, "S 3p": {"electrons_per_atom": 5.4, "centre_eV": -0.65, "lower_mark_eV": -1.0, "upper_mark_eV": -0.2}}, "shares_within_0.3_eV_of_the_valence_band_top_percent": {"S 3p": 95, "H 1s": 1, "the rest": 4}, "shares_within_0.3_eV_of_the_conduction_band_bottom_percent": {"H 1s": 6, "S 3p": 2, "the rest": 92}, "shares_of_the_highest_filled_state_percent": {"S 3p": 97, "the rest": 3}, "shares_of_the_lowest_empty_state_percent": {"H 1s": 8, "the rest": 91}}, "ground_state": {"method": "r²SCAN+rVV10", "program": "our DFT code", "energy_above_hull_meV_per_atom": 34, "magnetic_order": "none"}, "notes_on_the_results": {"notes": ["The highest energy at which K 3p holds most of the states is −13.48 eV, and the next band begins 3.15 eV above that.", "The rest of the states lies in shells that aren't named, such as most elements' outer s, or in no orbital, as between the atoms. At the conduction-band bottom it is so large that the named shells are a poor description. Most metals' empty p shells aren't projected on, so their neighbours' counts and shares take in part of that weight."]}, "run_times": {"this_property": ["Our DFT code, r²SCAN+rVV10 single point with density of states (22 atoms, 108 k-points, 588-point k-mesh for the density of states): 2.0 min on 16 vCPUs (Intel Xeon)."]}}